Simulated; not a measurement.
{"formula": "AgMg(CO3)2", "space_group": "P-1", "property": "relaxed structure and formation energy", "method": {"name": "r²SCAN", "program": "dft", "known_error": "On oxides and halides in our tests, it missed measured formation enthalpies by 0.07 eV per atom and volumes by 1% on average. Its competing phases and elements may have used any of our builds. Put on one zero, their energies agreed within 0.13 meV per atom in nine of ten, but about one magnetic run in fifty ended in another state."}, "notes": ["A learned potential took the relaxation's first steps, and DFT finished it. No distortion of lower symmetry was looked for, except any that an order of spins or orbitals brings, so the crystal may be unstable against one.", "The hull is built from a list of measured and predicted phases of these elements, in the same method. Most of those were relaxed by a learned potential and then loosely by DFT, which in a few left the potential's cell as it was.", "In our tests the cohesive energies of 22 transition metals missed by 0.4 eV per atom on average, and a compound carries its elements' errors in proportion.", "A label such as O1 counts that element's sites, in the structure's order.", "The formation energy is relative to fcc Ag, hcp Mg, graphite and O₂ molecules.", "Our list of phases has no other structure of this formula, so none was compared.", "Its gap is called direct or indirect in the zone of the magnetic cell, which is twice as large as the crystal's primitive cell and folds its bands.", "r²SCAN can choose the wrong magnetic order, or give one to a crystal that really has none."], "caution": "Some of these results are doubtful; see the notes after them.", "values": {"formation_energy_eV_per_atom": -1.56, "energy_above_hull_meV_per_atom": 7, "cohesive_energy_eV_per_atom": 5.24, "band_gap_eV": 0.66, "gap_is_direct": false, "least_direct_gap_eV": 0.8, "density_g_per_cm3": 4.04, "volume_Å3_per_atom": 10.36, "magnetic_order": "antiferromagnetic", "kind_of_order_is_decided_in_this_method": true, "net_moment_μB_per_formula_unit": 0.0, "dimensions_of_bonding": 3, "is_polar": false, "nearest_neighbours_Å": {"C–O": 1.26, "Mg–O": 2.03, "Ag–O": 2.2}, "neighbours": {"Ag": "6 O (2 at 2.20, 2 at 2.21 and 2 at 2.62 Å) [AgO₆ octahedron, uneven bonds, angles 86 to 94°; 2 more O at 3.09 Å]", "Mg": "6 O (2 at 2.03, 2 at 2.10 and 2 at 2.12 Å) [MgO₆ octahedron]", "C": "3 O (1 at 1.26, 1 at 1.29 and 1 at 1.30 Å)", "O1": "1 C at 1.30 Å, 1 Mg at 2.12 Å and 1 Ag at 2.20 Å", "O2": "1 C at 1.29 Å, 1 Mg at 2.10 Å and 1 Ag at 2.21 Å", "O3": "1 C at 1.26 Å, 1 Mg at 2.03 Å and 1 Ag at 2.62 Å"}, "shortest_distances_of_other_pairs_Å": {"Ag–C": 2.93, "Ag–Mg": 3.68}, "lowest_mixture_of_other_formulas": [{"formula": "MgCO3", "space_group": "R-3c", "share_of_atoms": 0.5, "formation_energy_eV_per_atom": -2.211, "structure_is_from": "the Materials Project"}, {"formula": "Ag2CO3", "space_group": "P2_1/m", "share_of_atoms": 0.3, "formation_energy_eV_per_atom": -0.85, "structure_is_from": "the Materials Project"}, {"formula": "CO2", "space_group": "Pa-3", "share_of_atoms": 0.15, "formation_energy_eV_per_atom": -1.365, "structure_is_from": "the Materials Project"}, {"formula": "O2", "space_group": "C2/m", "share_of_atoms": 0.05, "formation_energy_eV_per_atom": -0.028, "structure_is_from": "the Materials Project"}], "energy_above_that_mixture_meV_per_atom": 7}, "structure": {"cell": {"a": 4.727, "b": 4.796, "c": 5.708, "alpha": 88.63, "beta": 67.77, "gamma": 61.79}, "sites": [["Ag", "1a", 0, 0, 0], ["Mg", "1g", 0, 0.5, 0.5], ["C", "2i", 0.4693, 0.7799, 0.2659], ["O", "2i", 0.2317, 0.0572, 0.2528], ["O", "2i", 0.2439, 0.2466, 0.7366], ["O", "2i", 0.427, 0.5388, 0.2792]], "relaxed_in": "r²SCAN", "before_relaxation": {"source": "a calculated one from the Alexandria database", "space_group": "R-3", "cell": {"a": 4.877, "c": 15.898}, "sites": [["Ag", "3a", 0, 0, 0], ["Mg", "3b", 0, 0, 0.5], ["C", "6c", 0, 0, 0.2439], ["O", "18f", 0.0345, 0.2808, 0.2445]]}}, "notes_on_the_results": {"notes": ["The crystal's relaxation began in space group R-3 with 10 atoms in the primitive cell, and didn't keep that symmetry.", "Through its 6 O, Ag shares corners with 6 Mg and 6 C. Through its 6 O, Mg shares corners with 6 Ag and 6 C. Through its 3 O, C shares corners with 3 Ag and 3 Mg.", "The starting structure's symmetry leaves electrons in a partly filled degenerate level, so strains that split it were tried too, and led to this state.", "Without a U, the gap in r²SCAN of a compound with moments on an open d shell can be several times too narrow."]}, "run_times": {"relaxation_and_ground_state": ["The learned potential PET-MAD, first guess at the structure, which DFT may not use (10 atoms): 14 s on 4 vCPUs (AMD EPYC).", "r²SCAN single point, 7 runs (10 atoms): from 7 s (245 k-points, light settings) to 14 s (400 k-points, spin-polarised, light settings) on 4 vCPUs (AMD EPYC), summing to 68 s.", "r²SCAN single point, 18 runs (spin-polarised): from 5 s (10 atoms, 180 k-points, light settings) to 27 s (40 atoms, 128 k-points, light settings) on 16 vCPUs (AMD EPYC), summing to 3.0 min.", "r²SCAN relaxation, 2 runs (10 atoms, 432 k-points, spin-polarised): 13 s (7 steps) and 47 s (13 steps) on 16 vCPUs (AMD EPYC).", "r²SCAN single point with band energies, 2 runs (20 atoms, 192 k-points, spin-polarised): 16 s (bands at 37 k-points) and 40 s (bands at 293 k-points) on 16 vCPUs (AMD EPYC).", "Together these used 85 vCPU-minutes."]}}